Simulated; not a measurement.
{"formula": "RbPuVF6", "space_group": "Imma", "property": "orbital make-up of the electronic states", "method": {"name": "r²SCAN+U (U = 1 eV on Pu and 1 eV on V), with Löwdin's projections of the states", "program": "dft", "known_error": "We haven't tested it with a U on an f shell, and without a U another choice of orbitals often changes a share by 10 to 60% of itself, and typically moves a centre by 0.1 eV, or by 0.3 for an early metal's d and 0.7 for a metal's p."}, "notes": ["The DFT code projects the states on free atoms' orbitals, made orthogonal by Löwdin's method, and our own script averages over energy, so counts and shares are approximate.", "A shell's centre is the mean energy of the middle 80% of its filled states, over all its element's atoms, and its marks are the means around their 10% and 90% points. Its count includes its share of the bonds, so a formally empty shell has one too.", "What a shell has below the lowest energy that is counted, as in the 2s bands of N, O and F, is left out, so its count can be short.", "Energies are from the valence-band top, and states are counted down to −12 eV, or −17 for Rb 4p. A shell may have gaps between its marks, so its centre is a mean and needn't be a level. Weight in a distant band can pull a mark far out, and the centre too.", "The U lowers the filled states of the shell that it acts on and raises the empty ones, so these figures depend on its size.", "In reality the 5f states of Pu are much changed by spin–orbit coupling and by correlation, which are left out, so their figures are only a rough guide.", "The shares of the highest filled and the lowest empty state are means over any states that are degenerate with them. Those within 0.3 eV can differ, since a flatter band nearby can outweigh that state.", "The rest of the states lies in shells that aren't named, such as most elements' outer s, or in no orbital, as between the atoms. Most metals' empty p shells aren't projected on, so their neighbours' counts and shares take in part of that weight.", "The d shell of Pu is wide enough to take in part of the neighbours' states, so its weight in the filled states can be too high.", "These states are calculated without spin–orbit coupling, which would split Rb 4p.", "The remaining notes are on the crystal's structure and ground state.", "In our tests on five chlorides and bromides, the gap in r²SCAN with a U was up to 1.5 eV too narrow. We have tested no fluoride, whose gap may be several eV too narrow.", "r²SCAN+U can choose the wrong magnetic order, or give one to a crystal that really has none."], "caution": "The crystal's structure or ground state is in some doubt; see the notes after the results.", "structure": {"cell": {"a": 7.289, "b": 7.884, "c": 10.474}, "sites": [["Rb", "4e", 0, 0.25, 0.5818], ["Pu", "4a", 0, 0, 0], ["V", "4c", 0.25, 0.25, 0.25], ["F", "4e", 0, 0.25, 0.1536], ["F", "4e", 0, 0.25, 0.8832], ["F", "16j", 0.2264, 0.059, 0.3841]], "relaxed_in": "r²SCAN+U (U = 1 eV on Pu and 1 eV on V)", "starting_structure": "a calculated one from the Alexandria database"}, "values": {"filled_shells": {"Rb 4p": {"electrons_per_atom": 6.0, "centre_eV": -11.41, "lower_mark_eV": -11.5, "upper_mark_eV": -11.3}, "Pu 6d": {"electrons_per_atom": 0.9, "centre_eV": -6.98, "lower_mark_eV": -8.3, "upper_mark_eV": -5.6}, "Pu 5f": {"electrons_per_atom": 5.2, "centre_eV": -1.53, "lower_mark_eV": -3.6, "upper_mark_eV": -1.1}, "V 3d": {"electrons_per_atom": 3.4, "centre_eV": -0.86, "lower_mark_eV": -6.5, "upper_mark_eV": 0.0}, "F 2p": {"electrons_per_atom": 5.6, "centre_eV": -6.11, "lower_mark_eV": -7.7, "upper_mark_eV": -5.0}}, "shares_within_0.3_eV_of_the_valence_band_top_percent": {"V 3d": 90, "F 2p": 7, "Pu 5f": 1, "the rest": 1}, "shares_within_0.3_eV_of_the_conduction_band_bottom_percent": {"Pu 5f": 93, "F 2p": 4, "the rest": 2}, "shares_of_the_highest_filled_state_percent": {"V 3d": 89, "F 2p": 9, "the rest": 1}, "shares_of_the_lowest_empty_state_percent": {"Pu 5f": 94, "F 2p": 3, "Pu 6d": 1, "the rest": 2}}, "ground_state": {"method": "r²SCAN+U", "program": "dft", "energy_above_hull_meV_per_atom": 90, "magnetic_order": "antiferromagnetic", "kind_of_order_is_decided_in_this_method": false}, "notes_on_the_results": {"notes": ["The highest energy at which Rb 4p holds most of the states is −11.20 eV, and the next band begins 2.75 eV above that.", "The remaining notes are on the crystal's structure and ground state.", "The ground state's moments on plutonium are the spins alone, without the orbital moments that spin–orbit coupling brings. The real moments on plutonium, and their order, may be quite different, or they may vanish.", "The magnetic order is undecided, since the lowest states are too close to rank with confidence.", "The gap depends on the order: in r²SCAN+U and on the same k-points, another state, with a net moment of 5.0 μB per formula unit, has a gap that is 0.07 eV narrower.", "The electrons with a U may settle in several states, and this is the lowest that a search found in this cell.", "The ground state's band edges weren't searched for again with spin–orbit coupling, so its gap with that may be too wide."]}, "run_times": {"this_property": ["r²SCAN+U single point with density of states (36 atoms, 48 k-points, 336-point k-mesh for the density of states, spin-polarised): 5.2 min on 16 vCPUs (AMD EPYC)."]}}